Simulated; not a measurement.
{"formula": "FeNi4Rh4", "space_group": "I4/mmm", "property": "electric field gradients and quadrupole couplings", "method": {"name": "r²SCAN", "program": "our DFT code", "known_error": "In our tests on 74 crystals, none a known magnet or with a U, 83 quadrupole couplings lay typically 10% from the measured ones, but small ones can be far off, and in four salts with nearly degenerate d orbitals Fe's Mössbauer splittings were mostly 1.6 to 3 times too large."}, "notes": ["The gradients are for atoms at rest. Vzz is the tensor's principal value of largest size. A coupling is the size of eQVzz/h, for the isotope's tabulated quadrupole moment Q (Stone, IAEA, INDC(NDS)-0833, 2021).", "The gradient at Ni is less sure than the known error says. In our repeats of gradients over 0.3 × 10²¹ V/m² that passed our other checks, our DFT code's and VASP's sizes differed by over a quarter at 17 of 48 sites of Ni and 12 of 44 of Ir, against 4% of all others.", "The gradients are those of the magnetic state, whose order, uneven filling of the orbitals or slight distortion can give a site a gradient or an asymmetry that the structure's symmetry forbids. Where it makes a site's atoms differ, the largest is given. An NQR line leaves out the hyperfine field of that order, which would split it.", "The remaining notes are on the crystal's structure and ground state.", "r²SCAN puts the magnetic metals Cr, Fe and Co too low in energy beside many of their compounds, so one that has been made can seem unstable, most of all where that element is among its competing phases.", "r²SCAN can give a metal moments that are too large, or that the real one lacks, and can choose the wrong order."], "caution": "Some of these results are doubtful; see the notes after them.", "structure": {"cell": {"a": 7.858, "c": 3.609}, "sites": [["Fe", "2a", 0, 0, 0], ["Ni", "8i", 0.3405, 0, 0], ["Rh", "8h", 0.3333, 0.3333, 0]], "relaxed_in": "r²SCAN", "starting_structure": "a calculated one from the Alexandria database"}, "values": {"sites": {"Fe": {"Vzz_1e21_V_per_m2": -1.84, "asymmetry": 0.0}, "Ni": {"Vzz_1e21_V_per_m2": -0.36, "asymmetry": 0.41, "Vzz_axis": "at right angles to c (towards a neighbouring Rh)", "isotope": "61Ni", "quadrupole_coupling_size_MHz": 1.39, "highest_NQR_line_MHz": 0.716}, "Rh": {"Vzz_1e21_V_per_m2": -1.65, "asymmetry": 0.62}}}, "ground_state": {"method": "r²SCAN", "program": "our DFT code", "energy_above_hull_meV_per_atom": 51, "magnetic_order": "ferromagnetic"}, "notes_on_the_results": {"notes": ["At Ni, a coarser mesh of k-points changes the gradient by 6%.", "By Löwdin's projections, Ni's d orbitals hold 8.76 electrons, and dxy + dx²−y² − (dxz + dyz)/2 − dz² is 0.00, with z along the axis of Vzz. These counts move charge from anions to cations, so they compare only between sites with like neighbours, and to about 0.03 electron. A positive imbalance makes Vzz more positive, but uneven p orbitals, which aren't counted, often outweigh it.", "At Fe and Rh, a coarser mesh of k-points may change the gradient by up to a quarter, or by 0.04 × 10²¹ V/m² where it is small.", "The remaining notes are on the crystal's structure and ground state.", "The ground state leaves out spin–orbit coupling, which is strong on Rh, and can change or remove the moments, and with them the order and any gap."]}, "run_times": {"this_property": ["Our DFT code, r²SCAN single point with electric field gradients, 2 runs (9 atoms, spin-polarised): 42 s (1,536 k-points) and 76 s (3,993 k-points) on 16 vCPUs (AMD EPYC).", "Our DFT code, r²SCAN single point (9 atoms, 1,029 k-points, spin-polarised): 39 s on 16 vCPUs (AMD EPYC).", "Together these used 42 vCPU-minutes."]}}